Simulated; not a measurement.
{"formula": "SrLaRh4", "space_group": "F-43m", "property": "surface energy and work function", "of": {"face": "(1 1 1)", "terminations": ["half a plane of Rh, with Sr at 0.55 Å beneath it as cut", "half a plane of Rh, with La at 0.55 Å beneath it as cut"]}, "method": {"name": "r²SCAN on a slab", "program": "dft", "known_error": "In our r²SCAN tests, work functions were 0.2 eV too low on average and up to 0.7 (37 faces of 16 crystals), and five elements' mean surface energies within 21% of measurement; compounds' are untested."}, "notes": ["The surface stress is rough: in our test on one face of a metal, it went from 0.8 to 1.9 N/m with the mesh and the thickness.", "The cut leaves half of one plane on each side, and a face that ends in a whole plane can have very different values.", "The cut breaks 17.7 La–Rh (3.18 Å), 17.7 Sr–Rh (3.18 Å), 11.8 Rh–Rh (2.71 Å) and 11.8 Sr–La (3.32 Å) bonds per nm², for the two new faces together.", "The slab's two sides differ, so its energy and stress are their means, and any pair of numbers is in the order of the terminations.", "The slab is bare and stoichiometric. A learned potential (PET-OMat) chose its cut and starting positions, from which r²SCAN relaxed it, with its middle held. A reconstruction may have been missed, and no other thickness was tried."], "structure": {"cell": {"a": 7.673}, "sites": [["Sr", "4a", 0, 0, 0], ["La", "4c", 0.25, 0.25, 0.25], ["Rh", "16e", 0.625, 0.625, 0.625]], "relaxed_in": "r²SCAN", "starting_structure": "a calculated one from the Alexandria database", "slab": {"atoms": 48, "thickness_A": 17.7, "surface_cell": {"a": 5.43, "b": 9.4, "gamma": 90.0}}}, "values": {"mean_surface_energy_J_per_m2": 1.38, "work_function_eV": [2.33, 2.64], "mean_tensile_surface_stress_averaged_over_directions_N_per_m": 2.9, "outer_atoms_move_out_from_slab_middle_A": [{"Rh": -0.23}, {"Rh": -0.1}]}, "ground_state": {"method": "r²SCAN", "program": "dft", "energy_above_hull_meV_per_atom": 0, "magnetic_order": "none"}, "notes_on_the_results": {"notes": ["Another cut of this face gives 1.37 J/m², as the mean of its two sides."]}, "run_times": {"this_property": ["The learned potential PET-OMat, first guess at the structure, which DFT may not use (6 atoms): 10 s on 4 vCPUs (AMD EPYC).", "The learned potential PET-OMat, screening and relaxations of candidate slabs, 3 runs (at most 112 atoms): from 66 s (1 face) to 2.6 min (7 faces) on 16 vCPUs (AMD EPYC), summing to 5.0 min.", "r²SCAN relaxation in a fixed cell, 7 runs (cell with vacuum): from 25 s (24 atoms, 49 k-points, 5 steps) to 3.3 min (48 atoms, 28 k-points, 11 steps) on 16 vCPUs, summing to 8.6 min.", "r²SCAN single point, 9 runs: from 20 s (24 atoms, 100 k-points, cell with vacuum) to 2.1 min (48 atoms, 60 k-points, cell with vacuum) on 16 vCPUs, summing to 10 min.", "r²SCAN single point, 3 runs (6 atoms): from 62 s (1,700 k-points) to 1.8 min (1,920 k-points) on 4 vCPUs, summing to 4.3 min.", "Together these used 6.6 vCPU-hours.", "These runs were for 7 cuts of its faces together."]}}